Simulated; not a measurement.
{"formula": "Ca6Bi2P", "space_group": "P2_1/c", "property": "magnetic ground state among collinear orders", "method": {"name": "r²SCAN+rVV10", "program": "dft", "known_error": "On metals with no moment on V to Ni or in an f shell in our tests, it told rightly whether a magnet has a net moment or is an antiferromagnet in 4 of 7, gave moments to 7 of 18 that have no magnetic order, and made weak magnets' moments several times too large. Its competing phases and elements may have used any of our builds. Put on one zero, their energies agreed within 0.13 meV per atom in nine of ten, but about one magnetic run in fifty ended in another state."}, "notes": ["The moments are spins alone, and a site's is that within a sphere whose radius is about 0.4 of its atom's shortest bond.", "A label such as Ca1 counts that element's sites, in the structure's order.", "The values with spin–orbit coupling rest on a further run, with no atom moved and the spins started along c. All the others leave it out.", "The polarisation is averaged over about 0.1 eV."], "caution": "Some of these results are doubtful; see the notes after them.", "values": {"magnetic_order": "ferromagnetic", "kind_of_order_is_decided_in_this_method": false, "net_moment_μB_per_formula_unit": 0.97, "magnetisation_T": 0.038, "site_moments_μB": {"Ca1": 0.03, "Ca2": 0.04, "Ca3": 0.03}, "spin_polarisation_at_fermi_level_percent": 50, "with_spin_orbit": {"net_spin_moment_μB_per_formula_unit": 0.95}, "without_it_on_the_same_k_points": {"net_spin_moment_μB_per_formula_unit": 0.97}, "list_of_orders": [{"order": "parallel spins", "energy_meV_per_magnetic_atom": 0}, {"order": "no moments", "energy_meV_per_magnetic_atom": 21}]}, "structure": {"cell": {"a": 7.128, "b": 8.184, "c": 12.442, "beta": 124.35}, "sites": [["Ca", "4e", 0.1603, 0.0286, 0.2596], ["Ca", "4e", 0.2235, 0.6977, 0.0454], ["Ca", "4e", 0.378, 0.1796, 0.0555], ["Bi", "4e", 0.2829, 0.0938, 0.7446], ["P", "2a", 0, 0, 0]], "relaxed_in": "r²SCAN+rVV10", "starting_structure": "a calculated one from the Alexandria database"}, "ground_state": {"method": "r²SCAN+rVV10", "program": "dft", "energy_above_hull_meV_per_atom": 93}, "notes_on_the_results": {"notes": ["By their coarse meshes of k-points, the list's energies can be several meV off.", "The magnetic order is undecided, since a rougher run with opposed spins, which are slight within the atomic spheres, ended near or below parallel spins and wasn't followed up. The values are for the lowest of the other states. DFT often gives a metal weak moments that the real one lacks, so this one's may not be real.", "No state is clearly lower than this one, of those found from nine collinear starts. The list's distances and energies, per Ca or Bi atom, are from rougher runs with fewer k-points, on the structure relaxed from parallel spins. With the two compared states relaxed and with the full k-points, the best other state lies 19.1 meV per Ca or Bi atom higher. Most of the moment lies outside the spheres of the atoms that count as magnetic, so these energies aren't couplings between those atoms' spins. One rougher run, whose opposed spins are slight within the atomic spheres, ended 0.5 meV per Ca or Bi atom below parallel spins, and isn't counted among the other states. So parallel spins may lead by less or not at all.", "It isn't a half-metal: the minority spin has a gap of 0.39 eV, but the bands that touch have opposite spins.", "The ground state's bands, in r²SCAN+rVV10, touch or overlap only slightly, and that functional can close a real gap."]}}